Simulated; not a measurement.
{"material": "amorphous B₇₈H₂₂ at 2.230 g/cm³", "family": "covalent amorphous films", "design": {"base": "B", "second": "H", "second_percent": 22, "third": null, "third_percent": 0, "fourth": null, "fourth_percent": 0, "packing": 102}, "nominal_atomic_percent": {"B": 78.0, "H": 22.0}, "method": "One cell of this glass, which learned potentials quenched from the melt and DFT then relaxed. One cell's values scatter about the glass's. Springs hindered gas molecules from forming while it was hot, and where there is Si they also hinder any O from bonding to C or H. The density is an input. So fast a quench leaves far more dangling bonds than a real film has, and the composition may really crystallise or unmix. VASP then calculated the cells in r²SCAN+rVV10 at one k-point, without spin. A cell counts as relaxed if no force is over 0.15 eV/Å. A learned potential proposes how the ions follow a strain or a field, and directions in which it slides are pinned. That can leave one cell's modulus a fifth too high. The moduli are Voigt's averages, an upper bound. Neighbours are counted within 0.4 Å of the sum of their covalent radii but not across four-membered rings, and their means are over the atoms other than hydrogen. The mean bond length averages each kind of bond's median, and leaves out bonds to hydrogen. The formation energy is from the elements' crystals and molecules, whose runs had their own cutoff and k-meshes, with no correction. The electrons' responses are plain r²SCAN's. The spectrum is of independent electrons on a finer mesh, with the empty bands raised by HSE06's shift. The index is at 633 nm, from ε∞ in a finite field, with that spectrum's dispersion. A defect's absorption can pull a cell's index below √ε∞.", "check_against_measurements": {"summary": "Against measurements on deposited films, at their measured densities, this method's mean error, and its root-mean-square error in a change, were: Young's modulus 15% high and 31% (9 cases, and 4 with no value); index 31% high and 76% (10 cases, and 7 with no value); dielectric constant κ 4% low and 23% (13 cases, and 1 with no value). Over amorphous materials of all sorts, they were 1% high and 2% for 50 bond lengths, and 1% high and 13% for 53 coordination numbers. The index did no better than predicting no change. No formation energy or thermal conductivity was compared.", "properties": {"Young's modulus": {"bar": "missed, with an error in a change of 31%, against a bar of 22% and 143% for predicting no change", "least_change_taken_as_resolved": "37%"}, "dielectric constant κ": {"bar": "missed, with an error in a change of 23%, against a bar of 15% and 40% for predicting no change", "least_change_taken_as_resolved": "27%"}, "mean bond length": {"bar": "missed, with an error in a change of 2.7% among films, against a bar of 2% and 22% for predicting no change", "least_change_taken_as_resolved": "4%"}, "mean coordination number": {"bar": "missed, with an error in a change of 13% (15% among films), against a bar of 10% and 69% for predicting no change", "least_change_taken_as_resolved": "17%"}}, "failed": {"refractive index": "an error in a change of 76%, against a bar of 3.5% and 18% for predicting no change"}}, "caution": "Some of these results are doubtful; see the notes after them.", "atoms_in_the_cell": {"B": 92, "H": 26}, "density_g_per_cm3": 2.23, "youngs_modulus_gpa": 291.918, "mean_coordination": 6.196, "mean_bond_length_angstrom": 1.759, "formation_energy_ev_per_atom": 0.128, "pressure_gpa": 14.4, "static_dielectric_constant": 16.08, "refractive_index": 3.265, "bulk_modulus_gpa": 188.537, "shear_modulus_gpa": 117.525, "electronic_dielectric_constant": 12.535, "hse06_gap_between_levels_at_gamma_ev": 0.846, "failures": [], "structure_from_the_learned_potential": {"cubic_cell_side_angstrom": 9.126, "positions_angstrom": {"B": [[2.193, 5.299, 0.546], [1.284, 8.187, 1.749], [0.779, 8.084, 4.902], [3.291, 0.809, 6.943], [4.813, 5.876, 2.349], [8.493, 4.201, 0.3], [8.63, 7.106, 0.042], [2.142, 8.806, 0.187], [3.04, 5.908, 1.929], [0.549, 5.794, 0.171], [6.465, 6.382, 1.961], [1.533, 2.653, 8.461], [3.32, 4.521, 2.939], [0.277, 4.263, 6.153], [4.862, 1.581, 2.913], [0.226, 2.774, 7.051], [2.056, 1.634, 4.616], [4.21, 1.384, 8.315], [3.362, 8.227, 6.857], [8.213, 1.238, 2.943], [3.341, 4.555, 4.664], [1.318, 5.71, 6.621], [2.031, 5.815, 3.448], [4.324, 3.088, 2.258], [8.735, 2.797, 3.604], [4.554, 3.06, 5.384], [2.464, 1.237, 8.436], [8.848, 9.082, 3.936], [4.794, 4.574, 3.839], [8.269, 5.607, 8.34], [8.307, 0.901, 8.913], [0.016, 7.151, 6.027], [0.547, 0.422, 2.424], [5.206, 7.485, 3.04], [7.556, 6.572, 5.857], [0.422, 2.082, 2.25], [3.442, 1.557, 2.041], [6.896, 3.739, 1.194], [0.261, 6.817, 1.633], [0.499, 5.304, 2.879], [8.421, 1.475, 4.624], [0.532, 4.168, 4.307], [8.766, 1.317, 6.252], [4.947, 7.439, 4.73], [4.999, 1.575, 4.598], [4.383, 7.679, 8.14], [2.771, 3.102, 5.498], [8.017, 0.186, 7.326], [7.804, 4.794, 5.462], [1.966, 5.953, 8.164], [6.911, 4.705, 8.896], [7.866, 1.935, 7.553], [3.515, 0.764, 3.78], [1.368, 2.878, 3.556], [2.613, 3.073, 2.221], [3.891, 7.382, 1.984], [4.396, 5.871, 5.389], [2.045, 3.62, 0.781], [4.739, 0.038, 7.365], [0.518, 0.099, 0.719], [0.459, 8.808, 6.622], [1.786, 3.522, 6.905], [0.472, 2.99, 0.885], [5.427, 3.004, 3.688], [4.928, 9.112, 9.052], [9.078, 8.529, 8.348], [3.426, 7.421, 5.432], [3.705, 8.108, 0.534], [7.228, 5.958, 4.276], [0.778, 0.713, 5.169], [8.29, 7.432, 4.459], [1.932, 8.902, 7.579], [2.635, 4.229, 8.363], [2.553, 5.977, 5.244], [1.787, 4.485, 5.44], [7.273, 3.56, 2.779], [8.194, 4.669, 3.636], [5.606, 6.055, 3.987], [3.608, 8.2, 3.729], [7.726, 7.333, 1.515], [2.388, 7.367, 2.691], [2.694, 7.469, 8.287], [0.701, 4.637, 1.364], [8.247, 6.424, 2.937], [5.805, 5.261, 0.938], [8.679, 5.674, 6.748], [3.499, 0.724, 0.621], [3.509, 1.597, 5.472], [6.928, 6.518, 0.136], [2.139, 7.346, 4.331], [8.876, 2.631, 8.629], [1.99, 1.512, 2.883]], "H": [[5.975, 8.352, 2.836], [6.634, 6.902, 6.501], [7.47, 8.458, 1.721], [6.383, 4.266, 7.928], [7.056, 8.726, 7.032], [4.746, 3.404, 1.215], [5.677, 8.124, 5.33], [7.188, 1.074, 2.409], [5.612, 0.195, 6.623], [3.785, 4.087, 8.107], [4.809, 5.23, 0.293], [5.928, 0.031, 0.534], [6.783, 2.366, 7.35], [4.847, 5.52, 6.419], [4.772, 2.425, 8.303], [6.671, 2.847, 3.718], [5.859, 0.891, 5.008], [6.517, 2.711, 0.714], [6.354, 7.256, 8.566], [5.169, 3.4, 6.328], [7.495, 1.458, 5.428], [5.646, 0.962, 2.306], [7.586, 8.497, 4.327], [4.87, 6.647, 7.895], [6.978, 4.018, 5.785], [7.423, 0.795, 0.547]]}}, "structure_relaxed_by_dft": {"cubic_cell_side_angstrom": 9.126, "positions_angstrom": {"B": [[2.108, 5.272, 0.595], [1.294, 8.215, 1.819], [0.75, 8.139, 4.944], [3.346, 0.813, 6.948], [4.725, 5.799, 2.315], [8.444, 4.274, 0.296], [8.594, 7.174, 0.085], [2.104, 8.876, 0.175], [2.912, 5.776, 2.002], [0.475, 5.846, 0.295], [6.285, 6.608, 1.99], [1.49, 2.64, 8.398], [3.24, 4.391, 2.972], [0.299, 4.304, 6.073], [4.938, 1.441, 2.933], [0.175, 2.769, 7.021], [2.132, 1.572, 4.571], [4.255, 1.353, 8.344], [3.366, 8.203, 6.879], [8.297, 1.356, 2.954], [3.456, 4.468, 4.707], [1.531, 5.395, 6.773], [1.983, 5.692, 3.588], [4.424, 2.987, 2.221], [8.907, 2.915, 3.585], [4.574, 3.049, 5.348], [2.483, 1.278, 8.422], [8.856, 0.03, 3.904], [4.811, 4.447, 3.763], [8.285, 5.651, 8.34], [8.219, 0.912, 8.885], [8.978, 7.342, 6.042], [0.574, 0.514, 2.408], [5.054, 7.335, 3.032], [7.521, 6.534, 5.88], [0.471, 2.136, 2.177], [3.507, 1.485, 2.069], [6.909, 3.889, 1.218], [0.198, 6.939, 1.656], [0.449, 5.353, 2.781], [8.537, 1.59, 4.607], [0.684, 4.302, 4.206], [8.739, 1.345, 6.23], [4.972, 7.406, 4.705], [5.069, 1.534, 4.632], [4.321, 7.602, 8.187], [2.733, 3.009, 5.41], [8.016, 0.189, 7.27], [7.825, 4.844, 5.512], [1.927, 6.087, 8.281], [6.853, 4.789, 8.901], [7.806, 1.939, 7.505], [3.562, 0.712, 3.796], [1.712, 2.999, 3.603], [2.714, 2.98, 2.065], [3.722, 7.267, 2.01], [4.448, 5.855, 5.412], [1.981, 3.608, 0.72], [4.765, 9.1, 7.401], [0.485, 9.126, 0.766], [0.501, 8.874, 6.616], [1.694, 3.492, 6.834], [0.423, 2.986, 0.792], [5.498, 2.92, 3.661], [4.893, 9.033, 9.114], [9.106, 8.616, 8.35], [3.475, 7.389, 5.459], [3.613, 8.074, 0.585], [7.249, 5.937, 4.245], [0.817, 0.758, 5.169], [8.238, 7.497, 4.463], [1.944, 8.963, 7.553], [2.475, 4.36, 8.227], [2.654, 5.898, 5.369], [1.881, 4.431, 5.43], [7.106, 3.659, 2.837], [8.23, 4.644, 3.674], [5.598, 5.981, 3.951], [3.562, 8.142, 3.776], [7.672, 7.376, 1.545], [2.258, 7.29, 2.799], [2.61, 7.562, 8.289], [0.672, 4.583, 1.36], [8.281, 6.481, 2.949], [5.741, 5.344, 0.922], [8.83, 5.758, 6.771], [3.497, 0.707, 0.633], [3.568, 1.552, 5.481], [6.919, 6.594, 0.089], [2.087, 7.268, 4.467], [8.793, 2.669, 8.574], [2.01, 1.518, 2.866]], "H": [[5.945, 7.981, 2.511], [6.621, 6.865, 6.552], [7.467, 8.514, 1.773], [6.33, 4.318, 7.944], [7.091, 8.709, 6.922], [4.873, 3.355, 1.201], [5.768, 8.084, 5.227], [7.263, 1.341, 2.409], [5.645, 0.069, 6.663], [3.62, 4.269, 7.892], [4.733, 5.205, 0.306], [5.894, 9.023, 0.595], [6.738, 2.39, 7.266], [4.972, 5.494, 6.4], [4.826, 2.396, 8.352], [6.745, 2.78, 3.742], [5.965, 0.939, 5.111], [6.619, 2.798, 0.782], [6.382, 7.366, 8.537], [5.155, 3.384, 6.316], [7.573, 1.594, 5.374], [5.744, 0.777, 2.384], [7.556, 8.56, 4.246], [4.827, 6.565, 8.004], [6.983, 4.069, 5.815], [7.336, 0.801, 0.518]]}}, "notes_on_the_results": {"known_limit": "A later test found that the cells of amorphous B₇₈H₂₂ at 2.230 g/cm³ (a packing of 102) have partly unmixed. On average, B is 96% of the atoms in a cell's richer half and 60% in the other, where a random mix would give about 84% and 72%. The means over the cells may therefore depend on their size, and needn't be a uniform film's. "}, "run_times": ["melt and quenches on learned NEPs in LAMMPS, and an anneal on PET-MAD-S 1.6, 6 runs (118 atoms): 4,346 to 6,948 s each on 4 vCPUs (AMD EPYC, Intel Xeon).", "r²SCAN+rVV10 relaxation in VASP, 6 runs (118 atoms): 492 to 654 s each on 16 vCPUs (AMD EPYC, Intel Xeon).", "r²SCAN response to a field in VASP, 4 runs (118 atoms): 447 to 1,398 s each on 16 vCPUs (AMD EPYC, Intel Xeon).", "r²SCAN+rVV10 force constants in VASP, 3 runs (118 atoms): 378 to 992 s each on 16 vCPUs (AMD EPYC).", "r²SCAN+rVV10 elastic constants in VASP, 6 runs (118 atoms): 555 to 1,070 s each on 16 vCPUs (AMD EPYC, Intel Xeon).", "HSE06 levels in VASP, 4 runs (118 atoms): 47 to 95 s each on 16 vCPUs (AMD EPYC, Intel Xeon).", "r²SCAN optical spectrum in VASP, 4 runs (118 atoms): 186 to 223 s each on 16 vCPUs (AMD EPYC).", "r²SCAN+rVV10 force constants in VASP, with no result: 471 s on 16 vCPUs (AMD EPYC)."]}